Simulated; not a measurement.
{"formula": "In2Se", "space_group": "Cmcm", "property": "band gap", "method": {"name": "HSE06, without phonons or spin–orbit coupling, but for the values that name the coupling", "program": "dft", "known_error": "In our tests HSE06 closed several narrow gaps, of up to 0.3 eV, and an optical one of 0.75 eV. A zero can also be false where the real crystal has a lower symmetry."}, "notes": ["The calculation keeps the crystal's symmetry, so it could miss a gap that needs orbitals or charges to order, or atoms to pair."], "values": {"band_gap_eV": 0.0, "band_gap_with_spin_orbit_eV": 0.0}, "structure": {"cell": {"a": 4.102, "b": 12.685, "c": 6.046}, "sites": [["In", "4c", 0, 0.0151, 0.25], ["In", "4c", 0, 0.3334, 0.25], ["Se", "4c", 0, 0.6768, 0.25]], "relaxed_in": "r²SCAN+rVV10", "starting_structure": "a calculated one from the Alexandria database"}, "ground_state": {"method": "r²SCAN+rVV10", "program": "dft", "energy_above_hull_meV_per_atom": 35, "band_gap_eV": 0.0, "magnetic_order": "none"}, "notes_on_the_results": {"notes": ["When HSE06 is made self-consistent with spin–orbit coupling, there is still no gap."]}, "run_times": {"this_property": ["HSE06 single point with band energies (6 atoms, 135 k-points, bands at 7 k-points): 24 s on 16 vCPUs (AMD EPYC).", "r²SCAN+SOC single point with band energies (6 atoms, 162 k-points, with a search for the band edges over many further k-points): 14 s on 16 vCPUs (AMD EPYC).", "HSE06+SOC single point with band energies (6 atoms, 135 k-points, bands at 4 k-points): 2.2 min on 16 vCPUs (AMD EPYC).", "r²SCAN single point, 2 runs (6 atoms): 5 s (60 k-points) and 13 s (560 k-points) on 4 vCPUs (AMD EPYC).", "r²SCAN single point with band energies (6 atoms, 320 k-points, bands at 244 k-points): 9 s on 16 vCPUs (AMD EPYC).", "Together these used 49 vCPU-minutes."]}}